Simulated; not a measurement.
{"formula": "C10H18F6N4Si", "space_group": "P2_1/c", "property": "effective masses", "method": {"name": "r²SCAN+rVV10 without spin–orbit coupling or phonons, as the bare bands' conductivity masses, averaged over each edge's carriers at 300 K", "program": "The DFT code and BoltzTraP2 26.3.1"}, "notes": ["A carrier's mass is the harmonic mean over directions.", "The distance to the next band is the least at one k-point, among the states within 0.1 eV of the edge.", "Coordinates of k are in the reciprocal axes of the conventional cell.", "The remaining notes are on the crystal's structure and ground state.", "In a crystal of molecules, the gap in r²SCAN+rVV10 was typically 35 to 45% narrower than by G₀W₀ in our tests."], "structure": {"cell": {"a": 8.195, "b": 9.543, "c": 11.626, "beta": 134}, "sites": [["N", "4e", 0.0089, 0.0194, 0.3629], ["N", "4e", 0.3139, 0.6041, 0.0305], ["H", "4e", -0.0053, 0.7075, 0.8525], ["H", "4e", 0.1562, 0.2236, 0.4541], ["H", "4e", 0.2627, 0.5335, 0.3836], ["H", "4e", 0.2471, 0.6674, 0.2681], ["H", "4e", 0.3388, 0.4968, 0.2749], ["H", "4e", 0.3604, 0.6829, 0.579], ["H", "4e", 0.4192, 0.2062, 0.2589], ["H", "4e", 0.4399, 0.2359, 0.4189], ["H", "4e", 0.4477, 0.5637, 0.8292], ["Si", "2a", 0, 0, 0], ["C", "4e", 0.0902, 0.6108, 0.9048], ["C", "4e", 0.1852, 0.112, 0.4642], ["C", "4e", 0.2267, 0.5563, 0.2761], ["C", "4e", 0.378, 0.0343, 0.5698], ["C", "4e", 0.4635, 0.725, 0.1132], ["F", "4e", 0.0684, 0.0945, 0.1518], ["F", "4e", 0.13, 0.6422, 0.6221], ["F", "4e", 0.2484, 0.0488, 0.0581]], "relaxed_in": "r²SCAN+rVV10", "starting_structure": "a measured one from the Crystallography Open Database"}, "values": {"electron_mass_mₑ": 7.8, "electron_masses_by_direction_mₑ": {"at 4° from the normal to the bc plane": 4.5, "along b": 8.6, "at 4° from c": 23}, "electron_density_of_states_mass_mₑ": 7.3, "effective_density_of_conduction_states_at_300_K_per_cm3": 5e+20, "conduction_bottom_at": "Γ", "distance_to_the_next_conduction_band_eV": 0.0, "hole_mass_mₑ": 4.1, "hole_masses_by_direction_mₑ": {"along a": 1.8, "along b": 11, "normal to the ab plane": 13}, "hole_density_of_states_mass_mₑ": 4.8, "effective_density_of_valence_states_at_300_K_per_cm3": 2.6e+20, "valence_top_at": "zone-boundary point k = (0.5, 0, 0)", "distance_to_the_next_valence_band_eV": 0.0}, "ground_state": {"method": "r²SCAN+rVV10", "program": "dft", "energy_above_hull_meV_per_atom": 163, "magnetic_order": "none"}, "notes_on_the_results": {"notes": ["The remaining notes are on the crystal's structure and ground state.", "Its volume ends 7% smaller than in the measured structure from which it began. The calculation leaves out thermal and zero-point expansion."], "on_the_method": {"known_error": "We have no test on crystals of molecules or on bands as narrow as its electrons' and holes', whose masses depend strongly on the functional, and whose real carriers often hop as small polarons."}}, "run_times": {"this_property": ["r²SCAN+rVV10 single point with band energies, 5 runs (78 atoms, 16 k-points): from 10 s (bands at 32 k-points) to 74 s (bands at 320 k-points) on 16 vCPUs, summing to 3.7 min.", "BoltzTraP2, band interpolation and Boltzmann transport (78 atoms, 8 bands, 376 irreducible k-points): 5 s on 4 vCPUs (AMD EPYC).", "Together these used 59 vCPU-minutes."]}}